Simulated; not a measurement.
{"material": "amorphous SiO₂/largely crystalline HfO₂ with an oxide layer of 75% Tl and 25% Al", "family": "dipole layers between amorphous silica and largely crystalline hafnia", "design": {"dopant": "Al", "codopant": "Tl", "share": 75}, "added_cations_1e14_per_cm2": {"Al": 1.81, "Tl": 5.44}, "method": "Learned potentials made this structure. NEP89 quenched the two films, and PET-MAD relaxed them, and then, with every mass set to 25 u, melted the middle of the stack at 5000 K, held it at 3200 K for 4.5 ps, cooled it to 1400 K in 9 ps and then to 100 K, and relaxed it. r²SCAN at 500 eV (PAW, Γ point, dipole correction) then relaxed it for up to 12 steps, towards 0.12 eV/Å. Atoms tagged 0 stayed where the potentials put them, and those tagged 2 moved as one body. The undoped stacks' and crystalline oxides' values were calculated beforehand in the DFT code, with the same PAW files. A threshold shift is the vacuum step of a blank, which is the same stack with a layer of HfO₂, less this stack's.", "check_against_measurements": "This method missed its check: for six elements, differences between mean shifts were 0.32 V off, where 0.25 was allowed and predicting no change gives 0.44. That supports a large change's direction, and not its size. The other quantities are unchecked. Measured with Al alone, in other stacks: +40 mV for each 10¹⁴/cm² (Suarez-Segovia et al., IEEE Electron Device Letters), and +0.12 V for 0.56 nm of its oxide (Zheng et al., IEEE Transactions on Electron Devices, 2022). No measured shift was compared for Tl.", "limits": "There is no silicon channel, gate metal or fixed charge, and the layer was put at the interface by hand. The potentials have no explicit long-range electrostatics. PET-MAD's energies favour large dipoles more than r²SCAN's do, so it probably exaggerates differences between layers. The slab's free faces can set its gap. The melt's height is fixed by an assumed volume for each oxide, which the added thickness mostly repeats.", "note": "This is one small glass. Its step scatters from glass to glass by 0.6 to 1.2 V, depending on the layer, so only the mean of many is a prediction. A state's shares are as the DFT code divides it among the atoms, and another division would give other shares.", "zero_of_the_shifts": "The blank only adds HfO₂ to HfO₂, which should shift nothing, yet its vacuum step lies 0.26 ± 0.05 V from that of the stack with no layer, for an unknown cause. So the zero of these shifts is unsure by about that much, and those from the blank were mostly more negative than the measured ones.", "threshold_shift_of_all_cells_V": {"mean": -1.077, "standard_error": 0.091, "cells": 123, "mean_from_the_stack_with_no_layer": -0.815}, "r2SCAN": {"vacuum_step_hafnia_less_silica_eV": 0.086, "slab_gap_eV": 3.18, "highest_filled_state_shares": {"Si": 0.01, "O": 0.54, "Hf": 0.03, "Al": 0.0, "Tl": 0.42}, "lowest_empty_state_shares": {"Si": 0.03, "O": 0.37, "Hf": 0.15, "Al": 0.0, "Tl": 0.45}, "threshold_shift_V": -1.692, "largest_force_left_eV_per_angstrom": 0.084, "dopants": {"Al": {"effective_coordination_number": 4.72, "oxygen_bond_angstrom": 1.831, "share_of_its_oxygens_on_Si": 0.25, "share_of_its_oxygens_on_Hf": 0.75}, "Tl": {"effective_coordination_number": 3.03, "oxygen_bond_angstrom": 2.584, "share_of_its_oxygens_on_Si": 0.5, "share_of_its_oxygens_on_Hf": 0.62}}, "Si_O_Si_bridges": 44, "oxygens_on_one_Si": 8, "O_O_bonds": 0}, "structure_from_the_learned_potentials": {"cell_angstrom": [10.5, 10.5, 29.0], "elements": "Si Si O O Si O O Si O Si Si Si O O O O Si Si O O O O Si O O O O O Si O Si O O O O O Si O Si O Si O O O O O O O O O Si O Si Si Si Si O Si O O O O O Si Si O O O O O O Si O Hf O Hf O O O O O O O O O Hf O Hf Hf O O O O O O Hf Hf O Hf Hf O O O O O O Hf Hf O Hf Hf Hf O O Hf O Hf O O Hf O Hf O O Hf Hf O Hf O O O O O O Hf O O O O Hf O Hf O O Al O O Tl Tl O Tl Al Tl Tl O O Tl O", "tags": "01100001000110100010110101011010010101101011100000010111000111101101010122212111112121121221121211112112222111212221222222221211222111221122111111111111111111", "positions_angstrom": [[4.136, 7.156, 6.287], [3.889, 1.049, 12.981], [7.624, 2.388, 10.988], [8.192, 3.64, 8.605], [0.783, 10.255, 5.939], [3.46, 0.611, 8.971], [5.888, 6.121, 8.506], [3.977, 6.402, 11.571], [10.328, 5.417, 7.884], [1.398, 2.364, 6.432], [1.23, 7.497, 5.858], [6.187, 5.34, 13.343], [8.737, 9.84, 10.95], [1.045, 3.868, 6.008], [2.616, 2.776, 10.112], [9.166, 0.664, 8.804], [3.33, 0.616, 7.364], [4.938, 7.411, 8.902], [5.174, 6.464, 12.654], [4.761, 0.127, 6.824], [6.154, 4.12, 12.29], [7.784, 5.786, 13.311], [5.347, 4.935, 7.484], [3.319, 0.516, 11.542], [4.253, 4.158, 8.393], [4.47, 10.363, 13.925], [7.31, 9.97, 7.04], [1.116, 6.328, 9.967], [9.39, 8.442, 10.684], [4.71, 5.647, 6.168], [8.601, 3.406, 10.148], [0.608, 2.029, 7.814], [0.932, 1.259, 5.304], [1.078, 0.666, 10.074], [3.703, 7.352, 7.846], [3.799, 4.954, 10.896], [5.804, 9.42, 7.108], [5.162, 2.741, 10.317], [8.816, 5.928, 12.066], [8.168, 1.87, 6.658], [10.485, 1.499, 9.203], [9.794, 10.191, 6.535], [6.263, 3.822, 17.023], [5.598, 1.578, 12.619], [2.519, 6.872, 12.14], [0.265, 6.257, 5.415], [1.03, 7.616, 7.488], [5.348, 8.243, 6.04], [2.071, 10.156, 6.957], [5.714, 8.797, 8.612], [7.937, 3.423, 7.032], [10.058, 2.714, 10.184], [8.584, 0.428, 7.282], [2.631, 1.144, 10.232], [3.928, 3.701, 9.9], [1.027, 6.855, 11.516], [6.418, 3.913, 6.855], [10.377, 4.962, 6.322], [2.784, 7.264, 5.43], [4.415, 7.449, 10.41], [0.368, 8.344, 11.443], [8.626, 4.793, 10.941], [5.757, 0.994, 16.398], [0.256, 6.779, 8.652], [6.152, 2.716, 11.574], [8.402, 7.346, 11.41], [2.973, 2.084, 6.734], [9.606, 7.807, 9.184], [0.846, 8.879, 5.088], [10.433, 5.98, 12.388], [8.918, 4.305, 6.077], [6.78, 2.353, 16.576], [3.568, 0.356, 23.848], [10.188, 7.354, 22.385], [6.054, 2.104, 22.084], [5.87, 7.52, 18.416], [6.052, 5.603, 22.092], [4.696, 7.426, 20.154], [3.566, 4.323, 16.424], [7.501, 7.118, 19.554], [2.167, 7.369, 20.13], [2.232, 1.839, 17.995], [0.802, 9.102, 22.092], [7.469, 3.939, 19.474], [0.8, 5.604, 22.098], [6.316, 0.644, 14.471], [7.566, 1.757, 17.858], [2.275, 2.105, 23.476], [5.993, 0.346, 18.566], [8.816, 3.853, 23.853], [8.777, 2.109, 21.889], [9.973, 9.119, 18.261], [7.468, 0.383, 19.952], [3.53, 2.111, 21.892], [5.037, 2.215, 18.624], [10.187, 3.854, 22.382], [1.942, 3.911, 17.417], [9.955, 7.398, 20.284], [8.828, 5.506, 19.745], [8.738, 2.148, 19.658], [6.052, 9.103, 22.089], [9.903, 5.94, 18.166], [9.884, 3.815, 20.287], [3.528, 9.102, 21.896], [3.566, 3.853, 23.851], [8.774, 5.603, 21.896], [2.274, 5.602, 23.481], [3.297, 9.123, 19.787], [7.423, 2.283, 15.086], [8.564, 9.084, 19.698], [2.274, 9.102, 23.48], [0.803, 0.346, 18.651], [8.816, 0.356, 23.843], [8.815, 7.354, 23.855], [7.523, 9.102, 23.477], [4.705, 0.264, 20.219], [10.191, 0.354, 22.376], [6.375, 3.852, 23.902], [3.525, 5.603, 21.895], [7.525, 2.105, 23.473], [3.565, 7.353, 23.85], [4.94, 0.354, 22.378], [6.377, 0.356, 23.902], [1.125, 3.852, 23.908], [3.361, 2.113, 19.758], [7.523, 5.602, 23.48], [5.615, 6.93, 16.522], [3.362, 5.651, 19.762], [1.128, 0.355, 23.903], [1.125, 7.356, 23.912], [6.375, 7.354, 23.905], [10.108, 1.923, 18.252], [9.968, 0.314, 20.24], [0.742, 3.748, 15.926], [4.937, 3.853, 22.377], [8.777, 9.1, 21.894], [4.713, 3.923, 20.342], [7.168, 9.144, 18.104], [0.803, 2.106, 22.089], [4.938, 7.352, 22.379], [2.14, 5.959, 18.044], [0.747, 7.385, 18.658], [7.588, 9.812, 14.158], [2.342, 3.888, 19.549], [5.142, 5.16, 16.422], [5.632, 4.951, 14.736], [2.182, 0.373, 20.108], [2.364, 4.39, 14.13], [9.902, 0.55, 12.603], [1.954, 9.098, 18.175], [10.203, 1.716, 15.734], [5.798, 3.854, 18.887], [6.388, 9.25, 11.653], [3.512, 8.467, 15.842], [3.033, 2.17, 13.607], [4.645, 9.196, 18.197], [8.321, 8.017, 15.744], [5.021, 5.466, 18.429]]}, "structure_after_r2SCAN": {"cell_angstrom": [10.5, 10.5, 29.0], "elements": "Si Si O O Si O O Si O Si Si Si O O O O Si Si O O O O Si O O O O O Si O Si O O O O O Si O Si O Si O O O O O O O O O Si O Si Si Si Si O Si O O O O O Si Si O O O O O O Si O Hf O Hf O O O O O O O O O Hf O Hf Hf O O O O O O Hf Hf O Hf Hf O O O O O O Hf Hf O Hf Hf Hf O O Hf O Hf O O Hf O Hf O O Hf Hf O Hf O O O O O O Hf O O O O Hf O Hf O O Al O O Tl Tl O Tl Al Tl Tl O O Tl O", "tags": "01100001000110100010110101011010010101101011100000010111000111101101010122212111112121121221121211112112222111212221222222221211222111221122111111111111111111", "positions_angstrom": [[4.136, 7.156, 6.287], [3.93, 1.196, 12.981], [7.651, 2.417, 11.019], [8.192, 3.64, 8.605], [0.783, 10.255, 5.939], [3.46, 0.611, 8.971], [5.888, 6.121, 8.506], [4.007, 6.372, 11.59], [10.328, 5.417, 7.884], [1.398, 2.364, 6.432], [1.23, 7.497, 5.858], [6.222, 5.315, 13.436], [8.763, 9.849, 10.985], [1.045, 3.868, 6.008], [2.638, 2.768, 10.088], [9.166, 0.664, 8.804], [3.33, 0.616, 7.364], [4.938, 7.411, 8.902], [5.187, 6.395, 12.697], [4.761, 0.127, 6.824], [6.142, 4.038, 12.456], [7.818, 5.751, 13.312], [5.347, 4.935, 7.484], [3.316, 0.554, 11.588], [4.253, 4.158, 8.393], [4.328, 10.606, 14.107], [7.31, 9.97, 7.04], [1.139, 6.323, 9.95], [9.425, 8.454, 10.717], [4.71, 5.647, 6.168], [8.612, 3.421, 10.147], [0.608, 2.029, 7.814], [0.932, 1.259, 5.304], [1.084, 0.664, 10.073], [3.703, 7.352, 7.846], [3.821, 4.941, 10.897], [5.804, 9.42, 7.108], [5.205, 2.766, 10.352], [8.838, 5.924, 12.065], [8.168, 1.87, 6.658], [10.491, 1.496, 9.211], [9.794, 10.191, 6.535], [6.593, 3.74, 17.222], [5.673, 1.494, 12.618], [2.542, 6.837, 12.14], [0.265, 6.257, 5.415], [1.03, 7.616, 7.488], [5.348, 8.243, 6.04], [2.071, 10.156, 6.957], [5.714, 8.797, 8.612], [7.937, 3.423, 7.032], [10.067, 2.728, 10.173], [8.584, 0.428, 7.282], [2.637, 1.141, 10.249], [3.952, 3.691, 9.91], [1.052, 6.83, 11.509], [6.418, 3.913, 6.855], [10.377, 4.962, 6.322], [2.784, 7.264, 5.43], [4.45, 7.419, 10.425], [0.405, 8.322, 11.452], [8.612, 4.826, 10.906], [6.001, 0.883, 16.679], [0.256, 6.779, 8.652], [6.176, 2.698, 11.629], [8.437, 7.359, 11.45], [2.973, 2.084, 6.734], [9.618, 7.804, 9.209], [0.846, 8.879, 5.088], [10.458, 5.941, 12.368], [8.918, 4.305, 6.077], [7.05, 2.243, 16.777], [3.985, 0.29, 24.147], [10.604, 7.287, 22.683], [6.471, 2.038, 22.383], [6.302, 7.424, 18.743], [6.468, 5.537, 22.39], [5.11, 7.341, 20.455], [3.922, 4.257, 16.694], [7.911, 7.044, 19.881], [2.577, 7.306, 20.427], [2.667, 1.769, 18.299], [1.219, 9.036, 22.391], [7.885, 3.873, 19.682], [1.217, 5.538, 22.396], [6.239, 0.655, 14.664], [7.95, 1.669, 17.995], [2.692, 2.038, 23.775], [6.409, 0.262, 18.836], [9.233, 3.786, 24.152], [9.194, 2.043, 22.188], [10.404, 9.056, 18.578], [7.898, 0.359, 20.192], [3.947, 2.045, 22.191], [5.477, 2.145, 18.923], [10.604, 3.787, 22.68], [2.337, 3.825, 17.732], [10.371, 7.326, 20.579], [9.239, 5.434, 20.044], [9.149, 2.096, 19.912], [6.469, 9.036, 22.388], [10.303, 5.882, 18.46], [10.284, 3.74, 20.568], [3.945, 9.035, 22.194], [3.982, 3.787, 24.15], [9.191, 5.536, 22.195], [2.69, 5.536, 23.78], [3.723, 9.046, 20.1], [7.494, 2.204, 15.205], [8.99, 9.027, 19.999], [2.69, 9.036, 23.778], [1.226, 0.274, 18.967], [9.233, 0.29, 24.142], [9.232, 7.287, 24.153], [7.939, 9.036, 23.776], [5.136, 0.184, 20.497], [10.607, 0.288, 22.675], [6.792, 3.786, 24.201], [3.942, 5.536, 22.193], [7.941, 2.038, 23.772], [3.982, 7.286, 24.148], [5.357, 0.288, 22.677], [6.794, 0.289, 24.201], [1.542, 3.786, 24.207], [3.797, 2.041, 20.064], [7.939, 5.536, 23.778], [6.163, 6.823, 16.826], [3.766, 5.575, 20.07], [1.544, 0.288, 24.201], [1.542, 7.289, 24.211], [6.791, 7.288, 24.204], [10.515, 1.823, 18.503], [10.389, 0.26, 20.533], [1.087, 3.653, 16.28], [5.354, 3.787, 22.676], [9.193, 9.033, 22.193], [5.14, 3.863, 20.621], [7.588, 9.057, 18.418], [1.219, 2.039, 22.388], [5.354, 7.285, 22.677], [2.544, 5.878, 18.353], [1.152, 7.313, 18.965], [7.372, 9.745, 14.228], [2.753, 3.806, 19.861], [5.503, 5.104, 16.659], [5.776, 5.051, 14.898], [2.609, 0.297, 20.41], [2.541, 4.553, 14.462], [9.612, 0.696, 12.75], [2.388, 9.03, 18.456], [10.465, 1.705, 16.014], [6.198, 3.797, 19.137], [6.407, 9.204, 11.8], [3.831, 8.48, 16.3], [3.214, 2.515, 13.37], [5.065, 9.091, 18.487], [8.328, 7.881, 15.871], [5.397, 5.397, 18.69]]}, "run_times": ["melt and quench of 2 cells with the learned potential PET-MAD, 64 runs (158 atoms): 2,006 to 5,754 s each on 4 vCPUs (AMD EPYC, Intel Xeon).", "r²SCAN relaxation, 123 runs (158 atoms): 98 to 1,261 s each on 16 vCPUs (AMD EPYC, Intel Xeon).", "HSE06 single point, 4 runs (158 atoms): 378 to 661 s each on 16 vCPUs (AMD EPYC, Intel Xeon)."]}